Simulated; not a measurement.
{"formula": "CaAg2ZnF8", "space_group": "P-1", "property": "orbital make-up of the electronic states", "method": {"name": "r²SCAN, with Löwdin's projections of the states", "program": "our DFT code", "known_error": "In our tests on 61 crystals, our DFT code and VASP agreed within 0.05 eV on a centre and 1 point on a share nine times in ten, but another choice of orbitals often changes a share by 10 to 60% of itself, and typically moves a centre by 0.1 eV, or by 0.3 for an early metal's d and 0.7 for a metal's p."}, "notes": ["Our DFT code projects the states on free atoms' orbitals, made orthogonal by Löwdin's method, and our own script averages over energy, so counts and shares are approximate.", "A shell's centre is the mean energy of the middle 80% of its filled states, over all its element's atoms, and its marks are the means around their 10% and 90% points. Its count includes its share of the bonds, so a formally empty shell has one too.", "What a shell has below the lowest energy that is counted, as in the 2s bands of N, O and F, is left out, so its count can be short.", "In our tests against measurement (in arXiv:1505.05245 and arXiv:2007.11150), r²SCAN put the d states of Zn and Cd 1.6 to 3.2 eV too high.", "Energies are from the valence-band top, and states are counted down to −12 eV, or −17 for Zn 3d. A shell may have gaps between its marks, so its centre is a mean and needn't be a level. Weight in a distant band can pull a mark far out, and the centre too.", "The shares of the highest filled and the lowest empty state are means over any states that are degenerate with them. Those within 0.3 eV can differ, since a flatter band nearby can outweigh that state.", "The rest of the states lies in shells that aren't named, such as most elements' outer s, or in no orbital, as between the atoms. Most metals' empty p shells aren't projected on, so their neighbours' counts and shares take in part of that weight.", "The empty d shell of Ca is projected on for the shares, and not for the counts.", "The d shell of Ca is wide enough to take in part of the neighbours' states, so its weight in the filled states can be too high.", "The remaining notes are on the crystal's structure and ground state.", "r²SCAN can choose the wrong magnetic order, or give one to a crystal that really has none."], "caution": "The crystal's structure or ground state is in some doubt; see the notes after the results.", "structure": {"cell": {"a": 4.953, "b": 4.991, "c": 6.961, "alpha": 85.97, "beta": 86.69, "gamma": 87.41}, "sites": [["Ag", "2i", 0.4889, 0.4889, 0.2632], ["Ca", "1a", 0, 0, 0], ["Zn", "1b", 0, 0, 0.5], ["F", "2i", 0.1821, 0.8012, 0.732], ["F", "2i", 0.1847, 0.8038, 0.2732], ["F", "2i", 0.2843, 0.267, 0.4855], ["F", "2i", 0.3189, 0.2993, 0.9709]], "relaxed_in": "r²SCAN", "starting_structure": "a calculated one from the Alexandria database"}, "values": {"filled_shells": {"Ag 4d": {"electrons_per_atom": 9.3, "centre_eV": -2.33, "lower_mark_eV": -4.8, "upper_mark_eV": -0.6}, "Zn 3d": {"electrons_per_atom": 9.9, "centre_eV": -3.69, "lower_mark_eV": -5.2, "upper_mark_eV": -1.7}, "F 2p": {"electrons_per_atom": 5.7, "centre_eV": -3.19, "lower_mark_eV": -5.1, "upper_mark_eV": -1.3}}, "shares_within_0.3_eV_of_the_valence_band_top_percent": {"F 2p": 47, "Ag 4d": 46, "Zn 3d": 4, "the rest": 2}, "shares_within_0.3_eV_of_the_conduction_band_bottom_percent": {"Ag 4d": 59, "F 2p": 37, "Zn 3d": 1, "Ca 3d": 1, "the rest": 3}, "shares_of_the_highest_filled_state_percent": {"F 2p": 50, "Ag 4d": 42, "Zn 3d": 6, "the rest": 2}, "shares_of_the_lowest_empty_state_percent": {"Ag 4d": 61, "F 2p": 34, "the rest": 4}}, "ground_state": {"method": "r²SCAN", "program": "our DFT code", "energy_above_hull_meV_per_atom": 57, "magnetic_order": "antiferromagnetic"}, "notes_on_the_results": {"notes": ["The remaining notes are on the crystal's structure and ground state.", "Without a U, the gap in r²SCAN of a compound with moments on an open d shell can be several times too narrow."]}, "run_times": {"this_property": ["Our DFT code, r²SCAN single point with density of states, 2 runs (24 atoms, 60 k-points, 528-point k-mesh for the density of states, spin-polarised): 2.5 to 2.6 min each on 16 vCPUs (AMD EPYC).", "Of these, the runs added for the analysis of the shells (methods run: r²SCAN) used 42 vCPU-minutes.", "Of these, the runs added for the analysis of the band edges (methods run: r²SCAN) used 40 vCPU-minutes.", "A calculation may also rest on runs that weren't added for it."]}}